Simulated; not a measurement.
{"formula": "Cs2Sc2HfSe6", "space_group": "C2/m", "property": "relaxed structure and formation energy", "method": {"name": "r²SCAN+rVV10", "program": "dft"}, "notes": ["A learned potential took the relaxation's first steps, and DFT finished it. No distortion of lower symmetry was looked for, except any that an order of spins or orbitals brings, so the crystal may be unstable against one.", "The values with spin–orbit coupling rest on a further run, with no atom moved. All the others leave it out.", "The hull is built from a list of measured and predicted phases of these elements, in the same method. Most of those were relaxed by a learned potential and then loosely by DFT, which in a few left the potential's cell as it was.", "In our tests the cohesive energies of 22 transition metals missed by 0.4 eV per atom on average, and a compound carries its elements' errors in proportion.", "A label such as Se1 counts that element's sites, in the structure's order.", "The formation energy is relative to bcc Cs, hcp Sc (ferromagnetic in r²SCAN+rVV10, unlike the real metal; the moments lower that metal by about 40 meV per Sc atom), hcp Hf and trigonal Se.", "Our list of phases has no other structure of this formula, so none was compared.", "The gap in r²SCAN+rVV10 is typically 20 to 30% too narrow, by our tests.", "With spin–orbit coupling a gap in r²SCAN+rVV10 is usually too narrow, so it needn't be nearer the real one than the gap without."], "structure": {"cell": {"a": 6.748, "b": 11.689, "c": 8.758, "beta": 105.15}, "sites": [["Cs", "4g", 0, 0.1675, 0], ["Sc", "4h", 0, 0.3327, 0.5], ["Hf", "2c", 0, 0, 0.5], ["Se", "4i", 0.2707, 0, 0.3226], ["Se", "8j", 0.2262, 0.1633, 0.678]], "relaxed_in": "r²SCAN+rVV10", "before_relaxation": {"source": "a calculated one from the Alexandria database", "space_group": "C2/m", "cell": {"a": 6.815, "b": 11.803, "c": 8.855, "beta": 105.16}, "sites": [["Cs", "4g", 0, 0.1675, 0], ["Sc", "4h", 0, 0.3326, 0.5], ["Hf", "2c", 0, 0, 0.5], ["Se", "4i", 0.2703, 0, 0.324], ["Se", "8j", 0.2254, 0.1632, 0.6768]]}}, "values": {"formation_energy_eV_per_atom": -1.818, "energy_above_hull_meV_per_atom": 0, "cohesive_energy_eV_per_atom": 4.81, "band_gap_eV": 1.49, "gap_is_direct": false, "least_direct_gap_eV": 2.2, "density_g_per_cm3": 5.02, "volume_Å3_per_atom": 30.31, "magnetic_order": "none", "formation_energy_with_spin_orbit_eV_per_atom": -1.817, "band_gap_with_spin_orbit_eV": 1.34, "least_direct_gap_with_spin_orbit_eV": 2.03, "dimensions_of_bonding": 3, "is_polar": false, "nearest_neighbours_Å": {"Hf–Se": 2.68, "Sc–Se": 2.71, "Cs–Se": 3.53}, "neighbours": {"Cs": "6 Se (2 at 3.53 and 4 at 3.54 Å)", "Sc": "6 Se (2 at 2.71, 2 at 2.72 and 2 at 2.73 Å) [ScSe₆ octahedron]", "Hf": "6 Se (4 at 2.68 and 2 at 2.69 Å) [HfSe₆ octahedron]", "Se1": "1 Hf at 2.69 Å, 2 Sc at 2.72 Å and 2 Cs at 3.53 Å", "Se2": "1 Hf at 2.68 Å, 2 Sc at 2.71 and 2.73 Å and 2 Cs at 3.54 Å"}, "shortest_distances_of_other_pairs_Å": {"Cs–Cs": 3.89, "Sc–Sc": 3.89, "Sc–Hf": 3.89}, "lowest_mixture_of_other_formulas": [{"formula": "CsSc3Se5", "space_group": "Pnma", "share_of_atoms": 0.545, "formation_energy_eV_per_atom": -1.97, "structure_is_by_analogy": true}, {"formula": "Cs2HfSe3", "space_group": "Cmcm", "share_of_atoms": 0.364, "formation_energy_eV_per_atom": -1.623, "structure_is_by_analogy": true}, {"formula": "HfSe2", "space_group": "P-3m1", "share_of_atoms": 0.091, "formation_energy_eV_per_atom": -1.545, "structure_is_from": "the Materials Project"}], "energy_above_that_mixture_meV_per_atom": -13}, "notes_on_the_results": {"notes": ["Through its 6 Se, Sc shares edges with 3 Sc and 3 Hf. Through its 6 Se, Hf shares edges with 6 Sc. That count leaves out Cs.", "The relaxed crystal is itself among the listed phases, one from Alexandria.", "No moments survive from a start with parallel spins.", "The band gap is indirect, from Γ to the zone-boundary point k = (0, 1, 0). The least direct gap lies at a point near k = (0, 0.89, 0). Here k is in the reciprocal axes of the conventional cell."], "on_the_method": {"known_error": "On compounds with a large volume per atom in our tests, it missed measured formation enthalpies by 0.06 eV per atom and volumes by 1.7% on average. Its competing phases and elements may have used any of our builds. Put on one zero, their energies agreed within 0.13 meV per atom in nine of ten, but about one magnetic run in fifty ended in another state."}}, "run_times": {"relaxation_and_ground_state": ["The learned potential PET-MAD, first guess at the structure, which DFT may not use (11 atoms): 12 s on 4 vCPUs (Intel Xeon).", "r²SCAN+rVV10 single point, 2 runs (11 atoms): 5 s (18 k-points) and 16 s (30 k-points, spin-polarised) on 4 vCPUs (AMD EPYC).", "r²SCAN+rVV10 single point (11 atoms, 120 k-points): 12 s on 16 vCPUs (Intel Xeon).", "r²SCAN+rVV10 relaxation (11 atoms, 30 k-points, 5 steps): 7 s on 16 vCPUs (AMD EPYC).", "r²SCAN+rVV10 single point with band energies, 3 runs (11 atoms, 30 k-points): from 9 s (bands at 34 k-points) to 14 s (bands at 44 k-points) on 16 vCPUs (Intel Xeon), summing to 35 s.", "r²SCAN+rVV10+SOC single point with band energies, 2 runs (11 atoms, 18 k-points): 16 s (bands at 12 k-points) and 19 s (with a search for the band edges over many further k-points) on 16 vCPUs (Intel Xeon).", "Together these used 26 vCPU-minutes."]}}